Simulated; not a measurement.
{"formula": "BaCaMgSbAs", "space_group": "Cmc2_1", "property": "phonon spectrum", "method": {"name": "harmonic phonons by finite displacements in r²SCAN+rVV10", "program": "The DFT code for the forces and phonopy 4.13 for the interpolation, with our own scripts for the force constants and sums", "known_error": "In our tests of r²SCAN on insulators without moments, the highest optical frequency at Γ, without any longitudinal shift, was typically 1.3% from the measured one (91 crystals) and the entropy at 298 K 1.2% (62), with nine in ten within about 6 and 4%, but one soft polar mode was 30% too low."}, "notes": ["The force constants are from frozen waves at 6 distinct wavevectors, on a superlattice that is at least 9 Å across. One 10.5 Å across wasn't run, since it might have passed our limits on one calculation's memory, time or number of runs.", "The LO–TO splitting is from Born charges and ε∞ found by perturbation theory with r²SCAN.", "The optical frequencies at Γ are without the shift of the longitudinal modes.", "On a superlattice under 10 Å across the displacements may be off by 5% or more, since it has few of the long waves on which they rest.", "The sums over the modes are given whether or not the crystal survives to each temperature, and leave out anharmonicity and thermal expansion.", "An instability between the calculated wavevectors could be missed, as could a weak one to a uniform strain.", "The Debye temperature is that of a Debye spectrum with the same mean frequency, and can lie far from the usual one, which rests on the sound waves.", "The dispersion's lines are in the reciprocal axes of the conventional cell, and run from Γ up to the wave that doubles the primitive cell. A point with * is interpolated, which is least sure for the lowest branches, and can make a real mode imaginary. At ζ = 0 the longitudinal modes have their shift for that direction. On a superlattice under 10 Å across, a low mode with * can be off by half or more, as one was in our test of HfVGe.", "Wavevectors q are in the reciprocal axes of the conventional cell. After ≡ comes the shortest equivalent one.", "The values leave out spin–orbit coupling.", "The remaining notes are on the crystal's structure and ground state.", "Without spin–orbit coupling, a narrow gap in r²SCAN+rVV10 of a compound of Sb, Te, Hg or Tl can be too wide as well as too narrow."], "structure": {"cell": {"a": 4.596, "b": 18.399, "c": 7.204}, "sites": [["Ba", "4a", 0, 0.1913, 0], ["Ca", "4a", 0, 0.0203, 0.2775], ["Mg", "4a", 0, 0.4113, 0.117], ["Sb", "4a", 0, 0.1648, 0.511], ["As", "4a", 0, 0.4478, 0.4893]], "relaxed_in": "r²SCAN+rVV10", "starting_structure": "a calculated one from the Open Quantum Materials Database"}, "values": {"has_imaginary_modes": false, "highest_frequency_cm-1": 311, "optical_frequencies_at_gamma_cm-1": [57, 65, 69, 74, 77, 88, 96, 97, 104, 104, 108, 116, 128, 136, 145, 153, 154, 159, 163, 171, 195, 196, 243, 265, 267, 285, 286], "highest_longitudinal_frequency_at_gamma_cm-1": 296, "frequencies_at_zone_boundary_cm-1": {"q = (1, 0, 0) ≡ (0, 1, 0)": [36, 45, 46, 46, 61, 69, 71, 80, 88, 91, 94, 99, 108, 115, 118, 131, 140, 145, 152, 155, 160, 163, 171, 197, 208, 240, 268, 276, 285, 286], "q = (0, 0, 1/2)": [45, 45, 51, 51, 68, 68, 80, 80, 89, 89, 104, 104, 108, 108, 115, 115, 141, 141, 156, 156, 161, 161, 187, 187, 231, 231, 270, 270, 286, 286], "q = (1, 0, 1/2) ≡ (0, 1, 1/2)": [50, 50, 59, 59, 72, 72, 77, 77, 92, 92, 103, 103, 108, 108, 114, 114, 138, 138, 156, 156, 162, 162, 188, 188, 225, 225, 271, 271, 286, 286], "q = (1/2, 1/2, 0)": [51, 55, 62, 68, 79, 79, 86, 89, 94, 95, 101, 108, 114, 127, 129, 130, 132, 134, 154, 156, 160, 164, 175, 196, 197, 210, 252, 271, 292, 311], "q = (1/2, 1/2, 1/2)": [61, 61, 73, 73, 76, 76, 86, 86, 96, 96, 105, 105, 110, 110, 135, 135, 139, 139, 153, 153, 164, 164, 177, 177, 210, 210, 262, 262, 301, 301]}, "dispersion_cm-1": {"(ζ, 0, 0)": {"ζ = 0": [0, 0, 0, 57, 65, 74, 75, 77, 88, 96, 97, 104, 104, 108, 116, 128, 136, 145, 153, 154, 159, 171, 195, 196, 202, 243, 265, 267, 285, 296], "ζ = 1/2*": [52, 55, 63, 66, 79, 81, 85, 90, 93, 95, 102, 109, 113, 127, 129, 130, 132, 134, 154, 156, 160, 164, 175, 196, 197, 210, 252, 271, 291, 311], "ζ = 1": [36, 45, 46, 46, 61, 69, 71, 80, 88, 91, 94, 99, 108, 115, 118, 131, 140, 145, 152, 155, 160, 163, 171, 197, 208, 240, 268, 276, 285, 286]}, "(0, ζ, 0)": {"ζ = 0": [0, 0, 0, 57, 66, 69, 74, 77, 88, 96, 98, 104, 108, 116, 126, 131, 136, 145, 153, 154, 159, 163, 171, 196, 208, 245, 267, 276, 285, 286], "ζ = 1/2*": [21, 25, 38, 57, 58, 64, 77, 82, 90, 93, 97, 100, 108, 116, 121, 130, 139, 145, 153, 155, 160, 163, 171, 196, 208, 242, 268, 276, 285, 286], "ζ = 1": [36, 45, 46, 46, 61, 69, 71, 80, 88, 91, 94, 99, 108, 115, 118, 131, 140, 145, 152, 155, 160, 163, 171, 197, 208, 240, 268, 276, 285, 286]}, "(0, 0, ζ)": {"ζ = 0": [0, 0, 0, 57, 65, 69, 74, 82, 88, 96, 97, 104, 108, 108, 116, 128, 136, 145, 153, 155, 163, 171, 179, 195, 216, 243, 265, 269, 285, 286], "ζ = 1/4*": [26, 27, 45, 54, 68, 68, 72, 83, 87, 93, 98, 107, 108, 109, 111, 124, 137, 149, 150, 157, 161, 167, 181, 192, 220, 241, 266, 270, 285, 286], "ζ = 1/2": [45, 45, 51, 51, 68, 68, 80, 80, 89, 89, 104, 104, 108, 108, 115, 115, 141, 141, 156, 156, 161, 161, 187, 187, 231, 231, 270, 270, 286, 286]}}, "density_of_states": {"bin_width_cm-1": 20, "percent_of_modes": [0, 1, 7, 12, 14, 13, 11, 8, 9, 5, 4, 2, 2, 5, 5, 1]}, "mean_frequency_cm-1": 141, "mean_frequency_by_element_cm-1": {"Ba": 78, "Ca": 164, "Mg": 231, "Sb": 101, "As": 130}, "debye_temperature_of_the_mean_frequency_K": 270, "widest_gap_cm-1": 9, "branch_groups": [{"branches": 26, "range_cm-1": [0, 245], "kinetic_energy_percent": {"Ba": 23, "As": 23, "Sb": 22, "Ca": 22, "Mg": 10}}, {"branches": 2, "range_cm-1": [252, 276], "kinetic_energy_percent": {"Mg": 81, "Ca": 11}}, {"branches": 2, "range_cm-1": [285, 311], "kinetic_energy_percent": {"Mg": 88}}], "zero_point_energy_meV_per_atom": 26.2, "vibrational_free_energy_meV_per_atom": {"50 K": 25, "100 K": 20, "200 K": -3, "298 K": -38, "600 K": -187, "1000 K": -445}, "vibrational_entropy_J_per_K_mol_atoms": {"50 K": 5.3, "100 K": 14.9, "200 K": 29.1, "298 K": 38.4, "600 K": 55.4, "1000 K": 68.0}, "isochoric_heat_capacity_J_per_K_mol_atoms": {"50 K": 9.8, "100 K": 17.7, "200 K": 22.6, "298 K": 23.8, "600 K": 24.6, "1000 K": 24.8}, "isochoric_specific_heat_at_298_K_J_per_g_K": 0.299, "mean_on_site_force_constant_N_per_m": {"Ba": 55, "Ca": 69, "Mg": 83, "Sb": 88, "As": 82}, "rms_displacement_along_one_axis_at_298_K_Å": {"Ba": 0.109, "Ca": 0.106, "Mg": 0.107, "Sb": 0.099, "As": 0.094}, "rms_displacement_along_one_axis_at_0_K_Å": {"Ba": 0.042, "Ca": 0.054, "Mg": 0.06, "Sb": 0.04, "As": 0.044}, "rms_displacement_by_axis_at_298_K_Å": {"Ba": {"a": 0.113, "b": 0.101, "c": 0.112}, "Ca": {"a": 0.111, "b": 0.11, "c": 0.096}, "Mg": {"a": 0.096, "b": 0.106, "c": 0.119}, "Sb": {"a": 0.091, "b": 0.096, "c": 0.108}, "As": {"a": 0.094, "b": 0.095, "c": 0.093}}}, "ground_state": {"method": "r²SCAN+rVV10", "program": "dft", "energy_above_hull_meV_per_atom": 8, "magnetic_order": "none"}, "notes_on_the_results": {"notes": ["The zone's boundary is listed only where a wave doubles the cell. The softest mode there has 33% of its kinetic energy on Sb, 27% on As, 18% on Ba and 14% on Ca, and moves the atoms mostly along c."]}, "run_times": {"this_property": ["r²SCAN+rVV10 single point, 81 runs: from 20 s (10 atoms, 256 k-points) to 57 s (20 atoms, 128 k-points) on 16 vCPUs, summing to 51 min.", "r²SCAN DFPT permittivity and Born charges with their ground state (10 atoms, 120 k-points, 360-point k-mesh for the density and further k-points of its own for the field's response): 75 s on 16 vCPUs (AMD EPYC).", "phonopy, phonon spectrum and thermal properties from given force constants (10 atoms): 2 s on 4 vCPUs (AMD EPYC).", "phonopy, phonon density of states from given force constants (10 atoms): 2 s on 4 vCPUs (AMD EPYC).", "phonopy, phonon dispersion from given force constants (10 atoms): 2 s on 4 vCPUs (AMD EPYC).", "Together these used 14 vCPU-hours."]}}